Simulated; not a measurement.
{"formula": "Cu5ZnAl2", "space_group": "P4/mmm", "property": "Bader charges", "method": {"name": "r²SCAN, with Bader's analysis of the density", "program": "our DFT code", "known_error": "In our tests on over 100 crystals, our DFT code's and VASP's mean charges of an element differed by 0.01 e in the median, and by about 0.3 e at most, in perchlorates, where our DFT code's match a calculation with all the electrons."}, "notes": ["Sites are numbered by element in the order of the structure's list, and are given only where an element's atoms differ by 0.05 e or more.", "A Bader charge is not an oxidation state: in a salt it's usually smaller, and in an alloy it also counts how the atoms share the space.", "Our own script averages the atoms' charges, and gives any maximum of the density on a bond between two like atoms of a non-metal or metalloid to those atoms.", "Electrons between the atoms, as in an electride, count as an atom's unless the density has a maximum there."], "structure": {"cell": {"a": 4.133, "c": 5.787}, "sites": [["Cu", "1a", 0, 0, 0], ["Cu", "4i", 0, 0.5, 0.2473], ["Zn", "1d", 0.5, 0.5, 0.5], ["Al", "1b", 0, 0, 0.5], ["Al", "1c", 0.5, 0.5, 0]], "relaxed_in": "r²SCAN", "starting_structure": "a calculated one from the Open Quantum Materials Database"}, "values": {"mean_charges_e": {"Cu": -0.64, "Zn": 0.08, "Al": 1.56}, "charges_of_unlike_sites_e": {"Cu1": -0.13, "Cu2": -0.77}, "mean_basin_volumes_Å3": {"Cu": 14.3, "Zn": 12.3, "Al": 7.6}}, "ground_state": {"method": "r²SCAN", "program": "our DFT code", "energy_above_hull_meV_per_atom": 26, "magnetic_order": "none"}, "run_times": {"this_property": ["Our DFT code, r²SCAN single point with Bader charges (8 atoms, 864 k-points): 28 s on 4 vCPUs (AMD EPYC)."]}}